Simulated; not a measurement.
{"formula": "YPdAl", "space_group": "P2_1/m", "property": "Bader charges", "method": {"name": "r²SCAN, with Bader's analysis of the density", "program": "our DFT code", "known_error": "In our tests on over 100 crystals, our DFT code's and VASP's mean charges of an element differed by 0.01 e in the median, and by about 0.3 e at most, in perchlorates, where our DFT code's match a calculation with all the electrons."}, "notes": ["Sites are numbered by element in the order of the structure's list, and are given only where an element's atoms differ by 0.05 e or more.", "A Bader charge is not an oxidation state: in a salt it's usually smaller, and in an alloy it also counts how the atoms share the space.", "Our own script averages the atoms' charges, and gives any maximum of the density on a bond between two like atoms of a non-metal or metalloid to those atoms.", "Electrons between the atoms, as in an electride, count as an atom's unless the density has a maximum there."], "caution": "The crystal's structure or ground state is in some doubt; see the notes after the results.", "values": {"mean_charges_e": {"Y": 1.64, "Pd": -2.53, "Al": 0.88}, "charges_of_unlike_sites_e": {"Pd1": -2.41, "Pd2": -2.77, "Pd3": -2.4, "Al1": 0.68, "Al2": 1.0, "Al3": 0.98}, "mean_basin_volumes_Å3": {"Y": 15.9, "Pd": 30.5, "Al": 13.3}}, "structure": {"cell": {"a": 7.065, "b": 4.258, "c": 11.912, "beta": 91.88}, "sites": [["Y", "2e", 0.0316, 0.25, 0.3737], ["Y", "2e", 0.156, 0.25, 0.0811], ["Y", "2e", 0.5367, 0.25, 0.2902], ["Pd", "2e", 0.2739, 0.25, 0.5741], ["Pd", "2e", 0.7311, 0.25, 0.0915], ["Pd", "2e", 0.7568, 0.25, 0.7567], ["Al", "2e", 0.1382, 0.25, 0.7991], ["Al", "2e", 0.5025, 0.25, 0.9183], ["Al", "2e", 0.6433, 0.25, 0.543]], "relaxed_in": "r²SCAN", "starting_structure": "a calculated one from the Alexandria database"}, "ground_state": {"method": "r²SCAN", "program": "our DFT code", "energy_above_hull_meV_per_atom": 21, "magnetic_order": "none"}, "notes_on_the_results": {"notes": ["The remaining notes are on the crystal's structure and ground state.", "The crystal lies 21 meV per atom above another structure of this formula, one from the Materials Project in space group Pnma."]}, "run_times": {"this_property": ["Our DFT code, r²SCAN single point with Bader charges (18 atoms, 240 k-points): 49 s on 16 vCPUs (Intel Xeon)."]}}